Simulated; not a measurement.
{"formula": "KCdAs", "space_group": "P4/nmm", "property": "lattice thermal conductivity", "of": {"temperature_K": 300}, "method": {"name": "the phonons' Boltzmann equation with three-phonon, four-phonon and isotope scattering, and wave-like tunnelling between branches, on forces from r²SCAN+rVV10", "program": "The DFT code, phono3py 4.13 and FourPhonon 1.3, with our own scripts for the force constants", "known_error": "In our test of r²SCAN near 300 K on 44 crystals that are bonded in three dimensions, it lay typically 13% above single crystals' measured values and 50% above polycrystals', and one in ten was off by a factor of 2."}, "notes": ["The crystal is taken as perfectly ordered, and any mixing of its elements on one kind of site, as in a solid solution, would usually lower the conductivity, and greatly if their masses differ widely.", "The conductivity is a mean over directions, for the perfect lattice as it is at 0 K, whether or not that survives to this temperature.", "The force constants were fitted to the forces in 108 randomly displaced supercells, with Born charges found by perturbation theory with r²SCAN.", "The strongest bonds set the cubic forces' share, which says little of a loosely held atom.", "The carriers' medians are weighted by the heat that each mode carries, and that of the free path needn't be the product of the other two. These medians follow whichever modes still carry the heat, so more scattering can raise them.", "Branches are counted from the lowest at each wavevector.", "The phonons' mesh has 2,025 wavevectors, and a listed mode's share of the heat is that of all its equivalent wavevectors together. The modes nearest Γ also stand for the longer waves that the mesh misses, so their shares, and those of the lowest frequencies, depend on the mesh.", "Tunnelling between branches is in the conductivity, and is left out of the shares of the heat and of the medians.", "Wavevectors q are in the reciprocal axes of the conventional cell."], "caution": "The crystal's structure or ground state is in some doubt; see the notes after the results.", "structure": {"origin_choice": 2, "cell": {"a": 4.538, "c": 7.852}, "sites": [["K", "2c", 0.25, 0.25, 0.3506], ["Cd", "2a", 0.75, 0.25, 0], ["As", "2c", 0.25, 0.25, 0.7919]], "relaxed_in": "r²SCAN+rVV10", "starting_structure": "a calculated one from the Materials Project"}, "values": {"conductivity_W_per_m_K": 2.1, "conductivity_by_axis_W_per_m_K": {"a": 2.5, "b": 2.5, "c": 1.3}, "isotopically_pure_conductivity_W_per_m_K": 2.1, "conductivity_in_100_nm_grains_W_per_m_K": 1.5, "conductivity_by_axis_within_one_100_nm_grain_W_per_m_K": {"a": 1.8, "b": 1.8, "c": 0.83}, "frequency_below_which_heat_is_carried_in_100_nm_grains_cm-1": {"50%": 47, "90%": 128}, "percent_of_heat_by_the_lowest_three_branches_in_100_nm_grains": 71, "lattice_thermal_diffusivity_mm2_per_s": 1.4, "isochoric_heat_capacity_MJ_per_m3_K": 1.5, "heat_carriers": {"median_free_path_nm": 21, "median_speed_km_per_s": 1.7, "median_lifetime_ps": 10, "percent_of_heat_capacity_that_carries_half_the_heat": 1.4}, "frequency_below_which_heat_is_carried_cm-1": {"50%": 37, "90%": 112}, "percent_of_heat_by_frequency_cm-1": {"0 to 20": 26, "20 to 40": 29, "40 to 60": 19, "60 to 80": 9, "80 to 100": 4, "100 to 120": 4, "120 to 140": 6, "over 140": 3}, "percent_of_heat_by_branch": {"1": 30, "2": 24, "3": 26, "4": 3, "5": 2, "6": 1, "7 to 18": 14}, "modes_that_carry_the_most_heat": [{"branch": 3, "at": "q = (1/15, 0, 0)", "equivalent_wavevectors": 4, "frequency_cm-1": 19, "speed_km_per_s": 3.8, "lifetime_ps": 60, "percent_of_heat": 4.1}, {"branch": 1, "at": "q = (1/15, 0, 0)", "equivalent_wavevectors": 4, "frequency_cm-1": 8, "speed_km_per_s": 1.7, "lifetime_ps": 260, "percent_of_heat": 3.6}, {"branch": 3, "at": "q = (1/15, 0, 1/9)", "equivalent_wavevectors": 8, "frequency_cm-1": 22, "speed_km_per_s": 3.3, "lifetime_ps": 38, "percent_of_heat": 3.3}, {"branch": 2, "at": "q = (1/15, 0, 1/9)", "equivalent_wavevectors": 8, "frequency_cm-1": 14, "speed_km_per_s": 2.0, "lifetime_ps": 63, "percent_of_heat": 2.1}, {"branch": 1, "at": "q = (0, 0, 1/9)", "equivalent_wavevectors": 2, "frequency_cm-1": 8, "speed_km_per_s": 1.6, "lifetime_ps": 280, "percent_of_heat": 1.7}, {"branch": 2, "at": "q = (0, 0, 1/9)", "equivalent_wavevectors": 2, "frequency_cm-1": 8, "speed_km_per_s": 1.6, "lifetime_ps": 280, "percent_of_heat": 1.7}, {"branch": 1, "at": "q = (1/15, 0, 1/9)", "equivalent_wavevectors": 8, "frequency_cm-1": 13, "speed_km_per_s": 1.9, "lifetime_ps": 57, "percent_of_heat": 1.6}, {"branch": 1, "at": "q = (1/15, 1/15, 0)", "equivalent_wavevectors": 4, "frequency_cm-1": 11, "speed_km_per_s": 1.8, "lifetime_ps": 120, "percent_of_heat": 1.4}], "heat_capacity_weighted_anharmonic_linewidth_percent_of_frequency": 2.8, "cubic_forces_at_classical_thermal_displacements_percent_of_harmonic": 24, "four_phonon_percent_of_heat_carrying_phonons_scattering": 7, "tunnelling_percent_of_conductivity": 4}, "ground_state": {"method": "r²SCAN+rVV10", "program": "dft", "energy_above_hull_meV_per_atom": 0, "magnetic_order": "none"}, "notes_on_the_results": {"notes": ["The conductivity would be 8% higher without four-phonon scattering, and 1% lower in the relaxation-time approximation.", "Our own correction for the longest sound waves, which phono3py's mesh samples poorly, gives 10% of the conductivity.", "The grains' walls are taken to scatter every phonon. The conductivity in grains includes 0.09 W/(m K) of tunnelling, which was calculated again with the walls' scattering added to the modes' widths. The values by axis within one grain include tunnelling.", "Tunnelling isn't calculated again for the mean values without four-phonon scattering and with one isotope of each element, but is held at 0.09 W/(m K).", "By the fitted force constants, the lowest optical mode at Γ is 68 cm⁻¹, moving the atoms mostly perpendicular to c, with 55% of its kinetic energy on As and 38% on Cd; and the lowest mode of the waves that double the cell, at Z, is 23 cm⁻¹, moving the atoms mostly perpendicular to c, with 58% of its kinetic energy on Cd and 32% on As. Under 40 cm⁻¹ the fit can be off by tens of cm⁻¹, and can hide a weak instability. A mode can be low because its atoms are heavy, so these shares needn't show which atom is held most loosely.", "A separate calculation of its harmonic spectrum, by frozen waves, found no imaginary mode at its own wavevectors.", "The remaining notes are on the crystal's structure and ground state.", "At its size, the gap in r²SCAN+rVV10 is typically 20 to 40% too narrow, by our tests, and can be under half the real one."]}, "run_times": {"this_property": ["Drawing of randomly displaced supercells: 1 s on 4 vCPUs (Intel Xeon).", "r²SCAN+rVV10 single point, 97 runs: from 8 s (18 atoms, 12 k-points) to 2.5 min (30 atoms, 3×3×3 k-mesh) on 4 vCPUs, summing to 49 min.", "r²SCAN+rVV10 single point, 15 runs (30 atoms): from 4 s to 18 s (both of those: 12 k-points) on 16 vCPUs, summing to 1.9 min.", "r²SCAN DFPT permittivity and Born charges with their ground state (6 atoms, 216 k-points, further k-points of its own for the field's response): 2.0 min on 4 vCPUs (Intel Xeon 6975P-C).", "phono3py and FourPhonon, phonon Boltzmann transport with three-phonon scattering and randomly sampled four-phonon processes, after a fit of force constants to given forces (6 atoms, 2,025 three-phonon q-points): 3.6 min on 16 vCPUs (AMD EPYC).", "Together these used 4.9 vCPU-hours."]}}